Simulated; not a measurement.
{"formula": "Rb3LaPu2Se6", "space_group": "C2/m", "property": "magnetic ground state among collinear orders", "method": {"name": "r²SCAN+rVV10", "program": "dft", "known_error": "On compounds of Ce, Yb and the actinides in our tests, it told rightly whether a magnet has a net moment or is an antiferromagnet in 29 of 41, and gave moments to 30 of 43 that have no magnetic order."}, "notes": ["The moments are spins alone, and a site's is that within a sphere whose radius is about 0.4 of its atom's shortest bond.", "A label such as Se1 counts that element's sites, in the structure's order.", "The values with spin–orbit coupling rest on a further run, with no atom moved and the spins started along c. All the others leave it out. A small change in an actinide's spin doesn't show that the coupling matters little.", "A partly filled 5f shell has several states in r²SCAN, and a calculation can end in one that is up to 0.1 eV per atom above the lowest, with another gap and another ranking of the magnetic orders.", "The moments on plutonium are the spins alone, without the orbital moment, which opposes the spin and is usually as large or larger. The real moments on plutonium, and their order, may be quite different, or they may vanish. With five 5f electrons plutonium's real moment is about 1 μB at most, and with six it is zero, so a larger spin here doesn't mean a larger real moment.", "r²SCAN puts the filled 5f levels of plutonium too high and the empty ones too low, so the real gap may be much wider than r²SCAN's."], "caution": "Some of these results are doubtful; see the notes after them.", "values": {"magnetic_order": "ferromagnetic", "kind_of_order_is_decided_in_this_method": false, "net_moment_μB_per_formula_unit": 10.0, "magnetisation_T": 0.3, "site_moments_μB": {"Pu": 4.84, "Se1": -0.05, "Se2": -0.05}, "with_spin_orbit": {"sizes_of_spin_moments_μB": {"Pu": 4.67}, "net_spin_moment_μB_per_formula_unit": 9.72}, "without_it_on_the_same_k_points": {"sizes_of_spin_moments_μB": {"Pu": 4.84}, "net_spin_moment_μB_per_formula_unit": 10.0}}, "structure": {"cell": {"a": 7.585, "b": 13.046, "c": 8.255, "beta": 107.8}, "sites": [["Rb", "2a", 0, 0, 0], ["Rb", "4g", 0, 0.3349, 0], ["La", "2d", 0, 0.5, 0.5], ["Pu", "4h", 0, 0.1668, 0.5], ["Se", "4i", 0.2272, 0, 0.7005], ["Se", "8j", 0.2368, 0.3299, 0.7014]], "relaxed_in": "r²SCAN+rVV10", "starting_structure": "a calculated one from the Alexandria database"}, "ground_state": {"method": "r²SCAN+rVV10", "program": "dft", "energy_above_hull_meV_per_atom": 0}, "notes_on_the_results": {"notes": ["By their coarse meshes of k-points, the list's energies can be several meV off.", "The magnetic order is undecided, since the lowest states are too close to rank with confidence. One of them has opposed spins and no net moment, and the values are for another.", "This is the lowest state found from 11 collinear starts. The list's distances and energies, per Pu, are from rougher runs with fewer k-points, on the structure relaxed from parallel spins. The gap depends on the order: in r²SCAN+rVV10 and on the same k-points, another state, with opposed spins and no net moment, has a gap that is 0.25 eV wider. The list leaves out further states, from +1.3 up."]}}